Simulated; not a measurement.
{"formula": "KPO3NH3", "space_group": "P2_1/c", "property": "elastic stiffness", "method": {"name": "r²SCAN, from the stresses under strains of about 1% with the atoms relaxed, at 0 K", "program": "dft", "known_error": "In our tests of r²SCAN on semiconductors and insulators without moments, the bulk modulus was typically 6% from the measured one (167 crystals), and the shear modulus 4%, mostly too high (57)."}, "notes": ["The constants are the independent ones, in Voigt's notation, with x along a and y in the plane of a and b.", "The first three moduli are a polycrystal's, as Hill's means of Reuss's and Voigt's bounds, and they give the sound speeds and the Debye temperature. The hydrostatic bulk modulus is a single crystal's, in the limit of zero pressure. The minimum conductivity is Cahill's estimate of what vibrations alone would carry in the same solid fully disordered, at high temperature, and isn't the crystal's.", "An elastically stable crystal can still have unstable vibrations.", "The remaining notes are on the crystal's structure and ground state.", "The gap in r²SCAN is typically 20 to 30% too narrow, by our tests."], "caution": "The crystal's structure or ground state is in some doubt; see the notes after the results.", "structure": {"cell": {"a": 6.118, "b": 6.878, "c": 11.872, "beta": 120.42}, "sites": [["K", "4e", 0.0386, 0.0114, 0.2901], ["P", "4e", 0.34, 0.6588, 0.5889], ["O", "4e", 0.1406, 0.7041, 0.4491], ["O", "4e", 0.2698, 0.7155, 0.6896], ["O", "4e", 0.3908, 0.205, 0.8752], ["N", "4e", 0.3354, 0.103, 0.0901], ["H", "4e", 0.1613, 0.1514, 0.0755], ["H", "4e", 0.3566, 0.1525, 0.0133], ["H", "4e", 0.4798, 0.1638, 0.1763]], "relaxed_in": "r²SCAN", "starting_structure": "a calculated one from the Materials Project"}, "values": {"bulk_modulus_GPa": 33.2, "shear_modulus_GPa": 16.9, "young_modulus_GPa": 43.4, "poisson_ratio": 0.28, "elastically_stable": true, "elastic_constants_GPa": {"C11": 69.5, "C12": 23.9, "C13": 26.7, "C22": 37.4, "C23": 24.2, "C33": 54.3, "C44": 22.1, "C55": 21.4, "C66": 16.2, "C15": 1.5, "C25": 0.7, "C35": 1.1, "C46": 1.0}, "density_g_per_cm3": 2.08, "hydrostatic_bulk_modulus_GPa": 32.0, "bulk_modulus_bounds_GPa": [32.0, 34.5], "shear_modulus_bounds_GPa": [16.1, 17.7], "universal_anisotropy_index": 0.58, "bulk_over_shear_modulus": 1.97, "young_moduli_along_x_y_z_GPa": [50.9, 24.1, 36.3], "linear_compressibilities_along_x_y_z_per_TPa": [5.09, 18.5, 7.68], "longitudinal_sound_speed_km_per_s": 5.17, "transverse_sound_speed_km_per_s": 2.85, "mean_sound_speed_km_per_s": 3.17, "debye_temperature_K": 413, "minimum_lattice_thermal_conductivity_W_per_m_K": 1.2}, "ground_state": {"method": "r²SCAN", "program": "dft", "energy_above_hull_meV_per_atom": 0, "magnetic_order": "none"}, "notes_on_the_results": {"notes": ["The remaining notes are on the crystal's structure and ground state.", "Learned potentials relaxed some other structures of this formula and put them higher, and DFT didn't calculate them, so one may still be lower."]}, "run_times": {"this_property": ["r²SCAN relaxation in a fixed cell for the elastic constants, 9 runs (36 atoms, 48 k-points): from 20 s (5 steps) to 36 s (7 steps) on 16 vCPUs (AMD EPYC), summing to 4.2 min."]}}